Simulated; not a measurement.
{"molecule": "OsO3F2", "what": "How difluorotrioxoosmium ionises, takes up an electron and breaks into ions, in the gas", "formula": "F2O3Os", "about": "Each species is calculated as one molecule in vacuum, in its lowest form found. Molecules are chosen to fill series, and some have never been made.", "series": ["The ions of OsOₙF2, in the gas", "The ions of OsO3Fₙ, in the gas", "Ions by the loss of O from OsOₙF2, in the gas", "Ions by the loss of O from OsO3Fₙ, in the gas", "Ions by the loss of F from OsOₙF2, in the gas"], "method": {"program": "PySCF 2.15.1, with density fitting. Our own code converges most of its orbitals, by direct minimisation, moves the atoms, and does some of its sums in a faster order.", "structures": "Relaxed in ωB97X-D3(BJ) and def2-TZVP (def2-SVP on C and H past 12 atoms), with core potentials beyond Kr, and with diffuse s and p functions for an anion. Differences of its forces gave the harmonic vibrations. Hirshfeld's charges and spins rest on spherical, spin-restricted Hartree–Fock atoms in their ground configurations, with fractional fillings.", "search": "A neutral's shapes, conformers and spins were searched with the learned potential OrbMol-v2, and then with DFT. Each ion was relaxed in its likely spins, first in def2-SVP, from the neutral's structure, from forms that the potential proposed and, with up to 8 atoms, from stretched and bent ones. It's the lowest form that any start reached, even if its bonds changed. Other isomers weren't searched for, and may lie lower. For OsO3F2⁺, a low form with other bonds that the search had passed over was then tried in ωB97M-V. Whatever its spin, such a further form is given only if, with the shared terms, it's over 0.05 eV below the first in ωB97M-V, and below it in another functional too.", "energies": "Differences of single points on those structures, with all electrons and scalar relativity (X2C), in x2c-TZVPPall with diffuse s, p and d functions (on H, x2c-TZVPall with a diffuse s). Each electronic state is the lowest found in ωB97X-D3(BJ), and the other methods start from it. Open shells are unrestricted, and so is a singlet where that was found to lower it. The main method is ωB97M-V, whose VV10 term is added after convergence, and B2GP-PLYP is a double hybrid. Each species has the spin that is lowest in ωB97M-V, unless all three other functionals put another lower. PBE0, and r²SCAN more so, tend to spread a hole or an extra electron too widely, which makes such ions too stable. An anion counts only if it holds its electron, in ωB97M-V and at its own structure, since the energy of one that doesn't depends on the basis.", "CCSD(T)": "On BHandHLYP's determinant of the same state, in x2c-QZVPPall with diffuse s to f functions (on H, x2c-TZVPPall with diffuse s and p). The empty orbitals are cut to the natural ones with fillings over about 10⁻⁴, and MP2 adds the rest. The valence is correlated, with the outer core of groups 1 to 12 and the filled d shell of groups 13 and 14. It isn't extrapolated to a complete basis.", "shared_terms": "Every method's value includes the same spin–orbit shift, from two-component X2C with Boettger's screening, in a split-valence basis, with 30% exact and 70% non-collinear Slater exchange, whose spin part is scaled where a transition metal's spin would otherwise change. In tests that scaling itself lowered a state by up to 0.14 eV (2% of an ionisation energy), and which states had it isn't recorded. The shift can also miss much of a degenerate level's lowering, which matters most in small radicals of heavy metals. Adiabatic values and thresholds are for 0 K, with the same unscaled zero-point energies. Vertical ones have none. An affinity is positive where the anion lies below the neutral."}, "checks_against_measurements": ["On 24 measured vertical ionisation energies of transition metals' compounds (d⁰ and d¹⁰ halides and oxides, metallocenes and two carbonyls), ωB97M-V is off by a mean of 0.22 eV (2.3%), which passes the limit of 5% that was set beforehand, as do its trends. It had no case like this one, so this counts as unchecked.", "On 23 measured adiabatic ionisation energies of transition metals' compounds (small oxides, carbonyls, Cp compounds and three monofluorides), ωB97M-V is off by a mean of 0.22 eV (2.9%), which passes the limit of 5% that was set beforehand, as do its trends. It had no case like this one, so this counts as unchecked.", "On 36 measured adiabatic electron affinities of transition metals' compounds (mostly oxides and carbonyls, with only two halides), ωB97M-V is off by a mean of 0.20 eV (9.8%), which passes the limit of 12% that was set beforehand, as do its trends. It had no case like this one, so this counts as unchecked.", "On 14 measured vertical detachment energies (two thirds of them of metal halides' closed-shell anions), ωB97M-V is off by a mean of 0.13 eV (2.7%), but that is too few to judge. It gave no value for 1 more. Its mean signed error is -2.0%, and its largest is 0.22 eV. Its differences between related molecules are 17% off, and 5 of the 5 that are clearly not zero have the right sign. The other methods' mean errors are PBE0-D3(BJ) 11.1% on 14, r²SCAN-D4 15.0% on 14, B2GP-PLYP-D3(BJ) 5.4% on 14, CCSD(T) 1.2% on 14.", "On 16 measured thresholds of dissociative ionisation (of halomethanes, three hydrides and three carbonyls), ωB97M-V is off by a mean of 0.25 eV (2.1%), which passes the limit of 3% that was set beforehand, as do its trends. It had no case like this one, so this counts as unchecked.", "Vertical affinities and the other thresholds have no check of their own."], "check_of_the_search": "120 of these molecules, of up to 25 atoms, were drawn at random and calculated again from other starts, with twice the search. Of 63 main-group ones, 59 kept their ionisation energies and adiabatic affinity within 0.05 eV (about 0.5% of an ionisation energy), and in 1 a value changed by over 0.2 eV or only one search found the ion. Of 57 with a transition metal, 54 kept their ionisation energies and adiabatic affinity within 0.05 eV (about 0.5% of an ionisation energy), and in none a value changed by over 0.2 eV or only one search found the ion.", "check_in_a_second_code": "Psi4 1.11 repeated ωB97M-V's single points for 56 small molecules drawn at random, from its own first guess and with no search for the electronic state. Of 99 adiabatic ionisation energies and affinities, 88 agree within 0.02 eV (about 0.2% of an ionisation energy, or 1% of an affinity), and 9 differ by over 0.1 eV. In 8 of those Psi4's total energies are the higher, as they would be if it stopped in a higher state. The median difference is 0.3 meV. ", "doubts": ["Some of these results are doubtful; see the notes after them."], "ionisation": {"vertical_ionisation_energy": {"eV": {"ωB97M-V": 13.27, "PBE0-D3(BJ)": 13.2, "r²SCAN-D4": 13.2, "B2GP-PLYP-D3(BJ)": 15.09, "CCSD(T)": 13.8}, "agreement": "They agree on its sign, and span 1.89 eV (14% of ωB97M-V's).", "of_which_eV": {"spin–orbit": 0.0}}, "adiabatic_ionisation_energy": {"eV": {"ωB97M-V": 12.21, "PBE0-D3(BJ)": 12.08, "r²SCAN-D4": 11.95, "B2GP-PLYP-D3(BJ)": 13.18, "CCSD(T)": 12.47}, "agreement": "They agree on its sign, and span 1.23 eV (10% of ωB97M-V's).", "of_which_eV": {"zero-point": -0.04, "spin–orbit": 0.0}}, "the_ion's_relaxation_from_the_neutral's_structure_in_ωB97M-V_eV": -1.01, "the_orbital_that_is_emptied_in_ωB97M-V": {"percent_on": {"O 2p": 91, "F 2p": 7}, "rms_radius_Å": 1.8, "without_that_electron_it_is_a": "doublet"}}, "attachment": {"vertical_electron_affinity": {"eV": {"ωB97M-V": 3.94, "PBE0-D3(BJ)": 3.74, "r²SCAN-D4": 3.35, "B2GP-PLYP-D3(BJ)": 2.93, "CCSD(T)": 3.37}, "agreement": "They agree on its sign, and span 1.01 eV (26% of ωB97M-V's).", "of_which_eV": {"spin–orbit": 0.19}}, "adiabatic_electron_affinity": {"eV": {"ωB97M-V": 4.18, "PBE0-D3(BJ)": 4.0, "r²SCAN-D4": 3.71, "B2GP-PLYP-D3(BJ)": 3.13, "CCSD(T)": 3.76}, "agreement": "They agree on its sign, and span 1.05 eV (25% of ωB97M-V's).", "of_which_eV": {"zero-point": 0.06, "spin–orbit": 0.08}}, "anion's_vertical_detachment_energy": {"eV": {"ωB97M-V": 4.56, "PBE0-D3(BJ)": 4.34, "r²SCAN-D4": 3.92, "B2GP-PLYP-D3(BJ)": 3.12, "CCSD(T)": 3.84}, "agreement": "They agree on its sign, and span 1.44 eV (32% of ωB97M-V's).", "of_which_eV": {"spin–orbit": 0.1}}, "the_ion's_relaxation_from_the_neutral's_structure_in_ωB97M-V_eV": -0.31, "the_extra_electron's_orbital_in_the_relaxed_anion_in_ωB97M-V": {"percent_on": {"O 2p": 48, "Os 5d": 44, "F 2p": 6}, "rms_radius_Å": 1.5, "without_that_electron_it_is_a": "singlet"}}, "breaking": {"a_threshold_is": "The least energy that an electron has to bring, for two parts at rest in their lowest forms. An ion can appear later than that, since no barrier or rate of breaking is calculated, and attachment happens only at the molecule's resonances, which aren't calculated either. A negative threshold means that the step gives out energy. To break a bond into neutrals or an ion pair, an electron usually has to excite the molecule first, which can take several eV more than the energy given. Only the breaks that are listed were calculated, and another, such as one within a ligand or the loss of H2 or HX, may need less.", "breaks": [{"parts": [{"species": "OsO2F2", "name": "difluorodioxoosmium", "spins": {"OsO2F2": "singlet", "OsO2F2⁺": "doublet", "OsO2F2⁻": "doublet"}, "in_ωB97M-V_eV": {"adiabatic ionisation energy": 10.61, "adiabatic electron affinity": 3.03}}, {"species": "O", "name": "oxygen atom", "spins": {"O": "triplet", "O⁺": "quartet", "O⁻": "doublet"}, "in_ωB97M-V_eV": {"adiabatic ionisation energy": 13.79, "adiabatic electron affinity": 1.47}}], "thresholds": [{"bond dissociation energy at 0 K": "OsO3F2 → OsO2F2 + O", "eV": {"ωB97M-V": 3.04, "PBE0-D3(BJ)": 3.42, "r²SCAN-D4": 4.14, "B2GP-PLYP-D3(BJ)": 3.97, "CCSD(T)": 3.63}, "agreement": "They agree on its sign, and span 1.10 eV (36% of ωB97M-V's).", "of_which_eV": {"zero-point": -0.12, "spin–orbit": -0.11}}, {"dissociative ionisation": "e⁻ + OsO3F2 → OsO2F2⁺ + O + 2 e⁻", "eV": {"ωB97M-V": 13.65, "PBE0-D3(BJ)": 13.8, "r²SCAN-D4": 14.23, "B2GP-PLYP-D3(BJ)": 14.27, "CCSD(T)": 14.09}, "agreement": "They agree on its sign, and span 0.62 eV (5% of ωB97M-V's).", "of_which_eV": {"zero-point": -0.1, "spin–orbit": -0.04}, "dissociation_energy_of_OsO3F2⁺_into_these_in_ωB97M-V_eV": 1.44}, {"dissociative ionisation": "e⁻ + OsO3F2 → OsO2F2 + O⁺ + 2 e⁻", "eV": {"ωB97M-V": 16.82, "PBE0-D3(BJ)": 17.25, "r²SCAN-D4": 17.82, "B2GP-PLYP-D3(BJ)": 17.62, "CCSD(T)": 17.13}, "agreement": "They agree on its sign, and span 1.00 eV (6% of ωB97M-V's).", "of_which_eV": {"zero-point": -0.12, "spin–orbit": -0.11}, "dissociation_energy_of_OsO3F2⁺_into_these_in_ωB97M-V_eV": 4.62}, {"dissociative attachment": "e⁻ + OsO3F2 → OsO2F2⁻ + O", "eV": {"ωB97M-V": 0.0, "PBE0-D3(BJ)": 0.47, "r²SCAN-D4": 1.19, "B2GP-PLYP-D3(BJ)": 1.08, "CCSD(T)": 0.56}, "agreement": "They leave its sign open, as one is within 0.05 eV of zero, and span 1.19 eV.", "of_which_eV": {"zero-point": -0.15, "spin–orbit": -0.05}, "dissociation_energy_of_OsO3F2⁻_into_these_in_ωB97M-V_eV": 4.18}, {"dissociative attachment": "e⁻ + OsO3F2 → OsO2F2 + O⁻", "eV": {"ωB97M-V": 1.57, "PBE0-D3(BJ)": 2.05, "r²SCAN-D4": 2.65, "B2GP-PLYP-D3(BJ)": 2.6, "CCSD(T)": 2.24}, "agreement": "They agree on its sign, and span 1.08 eV (69% of ωB97M-V's).", "of_which_eV": {"zero-point": -0.12, "spin–orbit": -0.11}, "dissociation_energy_of_OsO3F2⁻_into_these_in_ωB97M-V_eV": 5.75}, {"ion pair": "e⁻ + OsO3F2 → OsO2F2⁺ + O⁻ + e⁻", "eV": {"ωB97M-V": 12.18, "PBE0-D3(BJ)": 12.43, "r²SCAN-D4": 12.74, "B2GP-PLYP-D3(BJ)": 12.89, "CCSD(T)": 12.7}, "agreement": "They agree on its sign, and span 0.71 eV (6% of ωB97M-V's).", "of_which_eV": {"zero-point": -0.1, "spin–orbit": -0.04}}]}, {"parts": [{"species": "OsO3F", "name": "fluorotrioxoosmium", "spins": {"OsO3F": "doublet", "OsO3F⁺": "singlet", "OsO3F⁻": "singlet"}, "in_ωB97M-V_eV": {"adiabatic ionisation energy": 9.74, "adiabatic electron affinity": 3.24}}, {"species": "F", "name": "fluorine atom", "spins": {"F": "doublet", "F⁺": "triplet", "F⁻": "singlet"}, "in_ωB97M-V_eV": {"adiabatic ionisation energy": 17.43, "adiabatic electron affinity": 3.34}}], "thresholds": [{"bond dissociation energy at 0 K": "OsO3F2 → OsO3F + F", "eV": {"ωB97M-V": 2.85, "PBE0-D3(BJ)": 2.93, "r²SCAN-D4": 3.39, "B2GP-PLYP-D3(BJ)": 3.54, "CCSD(T)": 3.21}, "agreement": "They agree on its sign, and span 0.69 eV (24% of ωB97M-V's).", "of_which_eV": {"zero-point": -0.1, "spin–orbit": -0.07}}, {"dissociative ionisation": "e⁻ + OsO3F2 → OsO3F⁺ + F + 2 e⁻", "eV": {"ωB97M-V": 12.59, "PBE0-D3(BJ)": 12.53, "r²SCAN-D4": 12.7, "B2GP-PLYP-D3(BJ)": 12.43, "CCSD(T)": 12.55}, "agreement": "They agree on its sign, and span 0.27 eV (2% of ωB97M-V's).", "of_which_eV": {"zero-point": -0.06, "spin–orbit": -0.03}, "dissociation_energy_of_OsO3F2⁺_into_these_in_ωB97M-V_eV": 0.38}, {"dissociative ionisation": "e⁻ + OsO3F2 → OsO3F + F⁺ + 2 e⁻", "eV": {"ωB97M-V": 20.28, "PBE0-D3(BJ)": 20.36, "r²SCAN-D4": 20.91, "B2GP-PLYP-D3(BJ)": 20.91, "CCSD(T)": 20.53}, "agreement": "They agree on its sign, and span 0.63 eV (3% of ωB97M-V's).", "of_which_eV": {"zero-point": -0.1, "spin–orbit": -0.07}, "dissociation_energy_of_OsO3F2⁺_into_these_in_ωB97M-V_eV": 8.08}, {"dissociative attachment": "e⁻ + OsO3F2 → OsO3F⁻ + F", "eV": {"ωB97M-V": -0.39, "PBE0-D3(BJ)": -0.12, "r²SCAN-D4": 0.42, "B2GP-PLYP-D3(BJ)": 0.22, "CCSD(T)": -0.1}, "agreement": "They disagree on its sign, and span 0.81 eV (208% of ωB97M-V's).", "of_which_eV": {"zero-point": -0.11, "spin–orbit": -0.09}, "dissociation_energy_of_OsO3F2⁻_into_these_in_ωB97M-V_eV": 3.79}, {"dissociative attachment": "e⁻ + OsO3F2 → OsO3F + F⁻", "eV": {"ωB97M-V": -0.48, "PBE0-D3(BJ)": -0.29, "r²SCAN-D4": 0.1, "B2GP-PLYP-D3(BJ)": 0.19, "CCSD(T)": -0.14}, "agreement": "They disagree on its sign, and span 0.67 eV (140% of ωB97M-V's).", "of_which_eV": {"zero-point": -0.1, "spin–orbit": -0.07}, "dissociation_energy_of_OsO3F2⁻_into_these_in_ωB97M-V_eV": 3.7}, {"ion pair": "e⁻ + OsO3F2 → OsO3F⁺ + F⁻ + e⁻", "eV": {"ωB97M-V": 9.26, "PBE0-D3(BJ)": 9.31, "r²SCAN-D4": 9.41, "B2GP-PLYP-D3(BJ)": 9.08, "CCSD(T)": 9.21}, "agreement": "They agree on its sign, and span 0.33 eV (4% of ωB97M-V's).", "of_which_eV": {"zero-point": -0.06, "spin–orbit": -0.03}}]}], "notes": ["In ωB97M-V the lowest dissociative ionisation here is e⁻ + OsO3F2 → OsO3F⁺ + F + 2 e⁻, at 12.59 eV. It's the lowest in the other methods too.", "In ωB97M-V the lowest dissociative attachment here is e⁻ + OsO3F2 → OsO3F + F⁻, at -0.48 eV. It's the lowest in the other methods too."]}, "structures": [{"species": "OsO3F2", "spin": "singlet", "starts_relaxed": {"by the learned potential": 16, "by DFT": 7}, "in_ωB97X-D3(BJ)": {"parts": [{"part": "Os", "count": 1, "Hirshfeld_charge_e": 0.98}, {"part": "O", "count": 3, "distances_Å": {"Os–O": 1.677}, "Hirshfeld_charge_e": -0.18}, {"part": "F", "count": 2, "distances_Å": {"Os–F": 1.88}, "Hirshfeld_charge_e": -0.22}], "angles_degrees": {"F–Os–F": [180], "F–Os–O": [90], "O–Os–O": [120]}, "zero_point_energy_eV": 0.412, "harmonic_wavenumbers_cm⁻¹": "212 215 290 343 345 381 382 633 664 1048 1048 1080", "atoms_Å": "Os 0.000 0.000 0.000; O 1.099 -0.679 1.069; O -0.588 -0.905 -1.283; O -0.509 1.584 0.214; F -1.420 -0.601 1.076; F 1.418 0.603 -1.077"}}, {"species": "OsO3F2⁺", "spin": "doublet", "⟨S²⟩_in_ωB97M-V": 0.89, "starts_relaxed": {"by the learned potential": 21, "by DFT": 9}, "in_ωB97X-D3(BJ)": {"parts": [{"part": "Os", "count": 1, "Hirshfeld_charge_e": 1.13, "Hirshfeld_spin": -0.23}, {"part": "O", "count": 1, "distances_Å": {"Os–O": 1.638}, "Hirshfeld_charge_e": -0.01, "Hirshfeld_spin": -0.07}, {"part": "O", "count": 1, "distances_Å": {"Os–O": 1.81}, "Hirshfeld_charge_e": 0.03, "Hirshfeld_spin": 0.9}, {"part": "O", "count": 1, "distances_Å": {"Os–O": 1.695}, "Hirshfeld_charge_e": 0.01, "Hirshfeld_spin": 0.47}, {"part": "F", "count": 1, "distances_Å": {"Os–F": 1.833}, "Hirshfeld_charge_e": -0.09, "Hirshfeld_spin": -0.01}, {"part": "F", "count": 1, "distances_Å": {"Os–F": 1.815}, "Hirshfeld_charge_e": -0.07, "Hirshfeld_spin": -0.06}], "angles_degrees": {"F–Os–F": [82], "F–Os–O": [80, 93, 106, 107, 145, 147], "O–Os–O": [87, 107]}, "zero_point_energy_eV": 0.367, "harmonic_wavenumbers_cm⁻¹": "101 116 270 292 326 367 373 566 720 763 883 1148", "atoms_Å": "Os 0.000 0.000 0.000; O 0.674 -1.408 -0.497; O 0.010 1.111 -1.429; O -1.669 -0.148 -0.256; F 1.398 1.091 0.463; F -0.178 -0.111 1.803"}}, {"species": "OsO3F2⁻", "spin": "doublet", "⟨S²⟩_in_ωB97M-V": 0.81, "starts_relaxed": {"by the learned potential": 21, "by DFT": 8}, "in_ωB97X-D3(BJ)": {"parts": [{"part": "Os", "count": 1, "Hirshfeld_charge_e": 0.7, "Hirshfeld_spin": 0.49}, {"part": "O", "count": 1, "distances_Å": {"Os–O": 1.697}, "Hirshfeld_charge_e": -0.33, "Hirshfeld_spin": -0.15}, {"part": "O", "count": 2, "distances_Å": {"Os–O": 1.726}, "Hirshfeld_charge_e": -0.36, "Hirshfeld_spin": 0.32}, {"part": "F", "count": 2, "distances_Å": {"Os–F": 1.944}, "Hirshfeld_charge_e": -0.33, "Hirshfeld_spin": 0.01}], "angles_degrees": {"F–Os–F": [179], "F–Os–O": [89, 90], "O–Os–O": [112, 124]}, "zero_point_energy_eV": 0.356, "harmonic_wavenumbers_cm⁻¹": "86 221 261 287 308 330 347 556 561 814 970 1008", "atoms_Å": "Os 0.000 0.000 0.000; O 1.127 -0.655 1.086; O -0.671 -0.858 -1.339; O -0.621 1.607 0.097; F -1.440 -0.636 1.140; F 1.464 0.622 -1.117"}}], "notes_on_the_results": {"doubts": ["ωB97M-V is 0.72 eV from CCSD(T) for the anion's vertical detachment energy (and over 0.35 eV for the adiabatic electron affinity, the vertical ionisation energy, the vertical electron affinity and 6 thresholds), so the main value is unsure.", "CCSD(T) is unsure, since its triples move it by 1.01 eV for e⁻ + OsO3F2 → OsO2F2 + O⁺ + 2 e⁻ (and over 0.6 eV for the vertical electron affinity, the anion's vertical detachment energy and 5 more thresholds).", "The double hybrid lies 1.82 eV outside the other functionals' range for the vertical ionisation energy (and over 0.6 eV for the anion's vertical detachment energy and the adiabatic ionisation energy). Either side may be wrong, as where one determinant describes a species badly.", "In the reference determinant of CCSD(T), OsO3F2⁺ is a mixture of spins (⟨S²⟩ is 1.10, against 0.75 for a pure doublet), which makes CCSD(T) and B2GP-PLYP-D3(BJ) less sure.", "In the reference determinant of CCSD(T), OsO3F2⁻ is a mixture of spins (⟨S²⟩ is 0.92, against 0.75 for a pure doublet), which makes CCSD(T) and B2GP-PLYP-D3(BJ) less sure.", "In ωB97M-V, OsO3F2⁺ at the neutral's structure is a mixture of spins (⟨S²⟩ is 1.18, against 0.75 for a pure doublet), and no energy is corrected for that.", "In the reference determinant of B2GP-PLYP-D3(BJ), OsO3F2⁻ at the neutral's structure is a mixture of spins (⟨S²⟩ is 0.95, against 0.75 for a pure doublet), which makes B2GP-PLYP-D3(BJ) less sure."]}, "run_times": ["search over shapes, conformers and spins, with the learned potential OrbMol-v2, 3 runs (5 to 6 atoms): 15 to 23 s each on 4 vCPUs (AMD EPYC).", "ωB97X-D3(BJ) relaxations of a neutral species, with its vibrations, and its single points in four functionals and with spin–orbit coupling, and its ions at that structure, its Hartree–Fock orbitals and its dipole in small fields, in PySCF (6 atoms): 817 s on 8 vCPUs (Intel Xeon).", "CCSD(T) in a quadruple-zeta basis, in PySCF, 6 runs (6 atoms): 672 to 1,955 s each on 32 vCPUs (AMD EPYC, Intel Xeon).", "search over the ions' shapes, conformers and spins, with the learned potential OrbMol-v2, 3 runs (5 to 6 atoms): 19 to 35 s each on 4 vCPUs (AMD EPYC).", "ωB97X-D3(BJ) relaxations of a cation, with its vibrations, and its single points in four functionals and with spin–orbit coupling, in PySCF (6 atoms): 683 s on 8 vCPUs (AMD EPYC).", "ωB97X-D3(BJ) relaxations of an anion, with its vibrations, and its single points in four functionals and with spin–orbit coupling, in PySCF (6 atoms): 1,234 s on 8 vCPUs (AMD EPYC).", "ωB97X-D3(BJ) relaxations of a cation, with a single point in ωB97M-V, in PySCF (6 atoms): 168 s on 4 vCPUs (Intel Xeon).", "ωB97X-D3(BJ) relaxations of a neutral species, with its vibrations, and its single points in four functionals and with spin–orbit coupling, and its ions at that structure, its Hartree–Fock orbitals and its dipole in small fields, in PySCF, 4 runs (1 to 5 atoms): 14 to 1,260 s each on 4 vCPUs (AMD EPYC).", "CCSD(T) in a quadruple-zeta basis, in PySCF, 12 runs (5 atoms): 192 to 1,632 s each on 16 vCPUs (AMD EPYC, Intel Xeon).", "ωB97X-D3(BJ) relaxations of a cation, with its vibrations, and its single points in four functionals and with spin–orbit coupling, in PySCF, 4 runs (1 to 5 atoms): 7 to 807 s each on 4 vCPUs (AMD EPYC).", "ωB97X-D3(BJ) relaxations of an anion, with its vibrations, and its single points in four functionals and with spin–orbit coupling, in PySCF, 4 runs (1 to 5 atoms): 10 to 1,509 s each on 4 vCPUs (AMD EPYC).", "CCSD(T) in a quadruple-zeta basis, in PySCF, 6 runs (1 atoms): 5 to 10 s each on 4 vCPUs (AMD EPYC)."]}